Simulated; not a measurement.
{"formula": "Ti5Ga6", "space_group": "Immm", "property": "electric field gradients and quadrupole couplings", "method": {"name": "r²SCAN", "program": "dft", "known_error": "In our tests on 74 crystals, none a known magnet or with a U, 83 quadrupole couplings lay typically 10% from the measured ones, but small ones can be far off, and in four salts with nearly degenerate d orbitals Fe's Mössbauer splittings were mostly 1.6 to 3 times too large."}, "notes": ["The gradients are for atoms at rest. Vzz is the tensor's principal value of largest size. A coupling is the size of eQVzz/h, for the isotope's tabulated quadrupole moment Q (Stone, IAEA, INDC(NDS)-0833, 2021). A site's number counts its element's sites in the structure's order.", "The gradients are those of the magnetic state, whose order, uneven filling of the orbitals or slight distortion can give a site a gradient or an asymmetry that the structure's symmetry forbids. Where it makes a site's atoms differ, the largest is given. An NQR line leaves out the hyperfine field of that order, which would split it."], "caution": "Some of these results are doubtful; see the notes after them.", "structure": {"cell": {"a": 4.34, "b": 6.475, "c": 12.53}, "sites": [["Ti", "2a", 0, 0, 0], ["Ti", "4i", 0, 0, 0.2947], ["Ti", "4j", 0.5, 0, 0.1483], ["Ga", "4h", 0, 0.1953, 0.5], ["Ga", "8l", 0, 0.2907, 0.1461]], "relaxed_in": "r²SCAN", "starting_structure": "a calculated one from the Alexandria database"}, "values": {"sites": {"Ti1": {"Vzz_1e21_V_per_m2": 1.86, "asymmetry": 0.47, "isotope": "49Ti", "quadrupole_coupling_size_MHz": 11.1, "highest_NQR_line_MHz": 2.32}, "Ti2": {"Vzz_1e21_V_per_m2": 1.77, "asymmetry": 0.19, "isotope": "49Ti", "quadrupole_coupling_size_MHz": 10.5, "highest_NQR_line_MHz": 2.25}, "Ti3": {"Vzz_1e21_V_per_m2": 2.19, "asymmetry": 0.05, "isotope": "49Ti", "quadrupole_coupling_size_MHz": 13.1, "highest_NQR_line_MHz": 2.8}, "Ga1": {"Vzz_1e21_V_per_m2": 7.55, "asymmetry": 0.89, "Vzz_axis": "along a", "isotope": "69Ga", "quadrupole_coupling_size_MHz": 31.2, "highest_NQR_line_MHz": 17.6}, "Ga2": {"Vzz_1e21_V_per_m2": 5.98, "asymmetry": 0.43, "Vzz_axis": "at 73° to its shortest bond (to Ti)", "isotope": "69Ga", "quadrupole_coupling_size_MHz": 24.7, "highest_NQR_line_MHz": 12.7}}}, "ground_state": {"method": "r²SCAN", "program": "dft", "energy_above_hull_meV_per_atom": 96, "magnetic_order": "antiferromagnetic"}, "notes_on_the_results": {"notes": ["By Löwdin's projections, Ga1's p orbital along the axis of Vzz holds 0.68 electrons, and the two across it 0.85 each on average; Ga2's p orbital along the axis of Vzz holds 0.71 electrons, and the two across it 0.85 each on average. These counts move charge from anions to cations, so they compare only between sites with like neighbours, and to about 0.03 electron. In our tests an imbalance of under 0.2 electron followed the gradient poorly.", "At Ti1, Ti2 and Ti3, a coarser mesh of k-points may change the gradient by up to a quarter, or by 0.04 × 10²¹ V/m² where it is small.", "Where the asymmetry is near 1, Vzz's sign and axis say little.", "The remaining notes are on the crystal's structure and ground state.", "DFT often gives a metal weak moments that the real one lacks, so this one's may not be real."]}, "run_times": {"this_property": ["r²SCAN single point with electric field gradients, 2 runs (22 atoms, spin-polarised): 62 s (252 k-points) and 2.4 min (560 k-points) on 16 vCPUs (Intel Xeon).", "r²SCAN single point (22 atoms, 240 k-points, spin-polarised): 77 s on 16 vCPUs (Intel Xeon).", "Together these used 76 vCPU-minutes."]}}